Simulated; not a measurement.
{"step": "Al(Me-amd)I2* → AlI2* + Me-amd*", "abbreviations": {"Me-amd": "N,N'-dimethylacetamidinate, C4H9N2"}, "face": "NiAl(100)", "about": "Part of a network of reactions for the thermal atomic layer deposition of NiAl on itself. The slab was cut from the crystal at rev-vdW-DF2's lattice (a = 2.881 Å), and is 8.6 Å thick, with its lowest 57% of atoms held and Al outermost. In rev-vdW-DF2 its surface energy is 26% above that of the lowest face that was tried, (110), at chemical potentials midway between those of the film's equilibria with its two neighbouring solids. In rev-vdW-DF2's tests of this slab with Cl, CO and an adatom, a finer k-mesh than the energies' moved an energy of adsorption by up to 0.02 eV (1.4%), a wider cell (where the site was the same) by 0.007 eV (0.4%), and more held layers by 0.03 eV (1.9%), where the percentages are of those energies' mean size.", "method": "Plane-wave PAW DFT in our DFT code. rev-vdW-DF2 made the structures and vibrations, from starts that learned potentials proposed, and r²SCAN+rVV10, optB88-vdW and RPBE are single points on those structures. optB88-vdW is close kin to rev-vdW-DF2, so their agreement shows little, and RPBE has no dispersion, so it binds large fragments too weakly. A star marks what is adsorbed. Each fragment is alone in its cell on a clean face, where a film that grows is crowded and rough. Energies are electronic, with no zero-point energy unless they say so. The slab is Al48Ni36, with its lowest 48 atoms held, in a cell of 1.00 nm² by 25 Å, with a dipole correction. Its k-mesh is 2×2 shifted for structures and 3×3 shifted for energies, which are extrapolated from a Gaussian smearing of 0.2 eV. Each energy had a search for lower electronic states. rev-vdW-DF2's also tested for a magnet, and the other methods have spin only where it found one. Wavenumbers are with the slab held still, so by the reduced mass the stretch of a bond to one of its atoms is too low, by up to about half where that atom is much the lighter. Reactants and products are each at their lowest found, and apart, from runs that aren't among those timed here. Free molecules and solids were relaxed in rev-vdW-DF2 too, in cells and meshes of their own, and each method has one cutoff for them and the slab. Atoms count as bonded within 1.22 times the sum of their covalent radii plus 0.1 Å, and hollows of different stacking aren't told apart.", "search": "The learned potential PET-MAD began 32 scans, and refined the lowest, which it also tried at 24 other places. Another learned potential climbed from 32 copies of the lowest tops. DFT tried 1 of the lowest paths, and a lower one may exist. Moves between sites and conformers are taken to be faster than the step. One calculator jumped between all these structures, which is the likely cause of any warning on its trajectory's energy.", "known_errors": ["Against 15 barriers of small molecules on Ru, Rh, Ir and NiAl, derived from measurements (three are those of functionals that match molecular beams, one of them RPBE), the mean absolute error was 0.41 eV (46% of the mean size) in rev-vdW-DF2, 0.50 (55%) in r²SCAN+rVV10, 0.35 (39%) in optB88-vdW and 0.16 (18%) in RPBE. On average rev-vdW-DF2 put the 7 from the gas 0.56 eV (77%) too low, the 5 splittings on the surface 0.29 eV (31%) too low and the 3 recombinations 0.28 eV (22%) too high. In rev-vdW-DF2, 29 differences between them of over 0.2 eV (0.87 on average) were 58% off, and 86% had the right sign. So rev-vdW-DF2 missed our pass mark (0.2 eV and 25%, with differences under 50% off and 85% right in sign). RPBE met it. Trends between faces are barely tested. No measured case had a halogen, a precursor or a large ligand, or was on Mo or a silicide.", "In all 26 whole reactions that were checked against tabulated enthalpies (of metal halides, carbonyls and RuO₄), all four methods put the way from the gaseous precursor to the film too far uphill, by a mean 1.6 to 1.9 eV a molecule (47% to 57% of the mean size). Their spread doesn't show this error, and how it's shared among the steps is unknown.", "A random 162 steps were searched again on PET-MAD alone, about three times as hard and from another seed. In rev-vdW-DF2 its top was over 0.1 eV lower (about 14% of a typical barrier) in 24, and that much higher in 11. Only 10 of the lower ones were converged saddles that lead to the products, and those were at most 0.5 eV lower.", "As a test of the program alone, VASP made r²SCAN+rVV10 single points on the same structures for 1099 steps of smaller fragments without spin. Its barriers differed from our DFT code's by a mean 0.004 eV (0.6% of their mean size), and by at most 0.03."], "outcome": "On the lowest proposed path DFT couldn't converge this step's saddle, so the barrier is only an estimate, which may be too high or too low. The top is no stationary point: DFT relaxed it with its reacting coordinates held where PET-MAD's path was highest, and with springs on any other bond within the adsorbate that was about to part. ", "in_rev-vdW-DF2": {"apart": {"Al(Me-amd)I2*": "Al to 3 Al; N to 1 Al (×2); C to 1 Al; I to 1 Al (×2)", "AlI2*": "Al to 2 Al; I to 1 Al (×2)", "Me-amd*": "N to 2 Al (×2); C to 1 Al"}, "at_the_top": {"bonds_to_the_slab_Å": {"Al1–Ni(s)": [2.4], "Al1–Al(s)": [2.56, 2.89, 3.08], "N6–Al(s)": [1.91, 2.06], "C7–Al(s)": [2.11, 2.5], "N12–Al(s)": [1.91, 2.01], "I17–Al(s)": [2.82], "I18–Al(s)": [3.01]}, "own_bonds_Å": {"C2–N6": 1.47, "N6–C7": 1.52, "C7–C8": 1.52, "C7–N12": 1.52, "N12–C13": 1.47, "Al1–I17": 2.81, "Al1–I18": 2.69}, "bader_charge_e": -2.91, "bader_charges_e": {"Al1": 0.99, "C2": 0.32, "N6": -1.5, "C7": -0.04, "C8": 0.02, "N12": -1.51, "C13": 0.28, "I17": -0.73, "I18": -0.72}, "work_function_eV": {"clean": 4.22, "with_it": 3.85}, "d_band_centre_of_the_bonded_atoms_when_clean_eV": -1.98, "largest_move_of_a_slab_atom_Å": 1.1, "wavenumbers_cm-1": "27 37 41 47 72 92 133 135 146 177 202 228 234 261 265 282 296 309 312 339 349 366 527 546 705 729 740 1001 1018 1040 1066 1071 1086 1098 1131 1179 1351 1368 1392 1398 1417 1430 1433 1446 1452 2875 2907 2919 2924 2966 2967 2975 2980 3003"}}, "notes": ["Past the top further bonds part, to give Al* + Me-amd* + 2 I*, so the path doesn't end at the equation's products, and any backward rate follows only from detailed balance.", "No barrier was sought between the gas and its adsorbed state."], "doubts": ["Some of these results are doubtful; see the notes after them."], "notes_on_the_results": {"doubts": ["Al(Me-amd)I2* is 0.58 eV higher in rev-vdW-DF2 in the lowest pose found with no bond past the usual limit.", "The top moves an atom of the slab by 1.1 Å, so it doesn't simply lie on the face as that was cut."]}, "run_times": ["a search for a fragment's poses with the learned potential PET-MAD (102 atoms): 749 s on 16 vCPUs (Intel Xeon).", "a search for a step's saddles with the learned potential PET-MAD (102 atoms): 1,084 s on 16 vCPUs (AMD EPYC).", "rev-vdW-DF2 search for a saddle and its ends in our DFT code, with the learned potential PET-MAD choosing the steps, 2 runs (102 atoms): 1,003 to 3,246 s each on 16 vCPUs (Intel Xeon).", "rev-vdW-DF2 relaxation of a slab in our DFT code (84 atoms): 53 s on 16 vCPUs (Intel Xeon).", "rev-vdW-DF2 single point on a slab in our DFT code, with a search for lower electronic states, 3 runs (84 to 102 atoms): 25 to 516 s each on 16 vCPUs (AMD EPYC, Intel Xeon).", "r²SCAN+rVV10 single point on a slab in our DFT code, with a search for lower electronic states, 2 runs (84 to 102 atoms): 171 to 214 s each on 16 vCPUs (Intel Xeon).", "optB88-vdW single point on a slab in our DFT code, with a search for lower electronic states, 2 runs (84 to 102 atoms): 37 to 96 s each on 16 vCPUs (AMD EPYC, Intel Xeon).", "RPBE single point on a slab in our DFT code, with a search for lower electronic states, 2 runs (84 to 102 atoms): 51 to 58 s each on 16 vCPUs (AMD EPYC, Intel Xeon).", "searches for saddles and their ends with a learned potential, and not DFT (102 atoms): 29 s on one shared H100.", "rev-vdW-DF2 force constants of an adsorbate by finite differences in our DFT code, 3 runs (102 atoms): 418 to 965 s each on 16 vCPUs (AMD EPYC, Intel Xeon)."]}